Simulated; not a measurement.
{"formula": "RbVP2O7", "space_group": "P2_1/c", "property": "magnetocrystalline anisotropy and orbital moments", "method": {"name": "r²SCAN with spin–orbit coupling, in the projected form, by second variation, without the spins' canting", "program": "dft", "known_error": "Our tests hardly cover such a crystal, and so don't give its error. r²SCAN has no unique form for spins that can tilt. On 60 random magnets with small cells, in the DFT code but with older PAW data and coarser k-meshes, the spin–orbit part in its multicollinear form, which we trust less, differed from the projected form's by a median of 21%, and had the other sign for 6."}, "notes": ["These values belong to the calculated collinear order, which may well not be the real one, and another order would have others.", "The anisotropy is for 0 K, and includes the dipolar energy. We haven't tested the orbital moments against measurements.", "The remaining notes are on the crystal's structure and ground state.", "In our tests on oxides, the gap in r²SCAN with a U missed measured ones by 0.5 eV on average, and was about as often too wide as too narrow.", "r²SCAN+U can choose the wrong magnetic order, or give one to a crystal that really has none."], "caution": "Some of these results are doubtful; see the notes after them.", "structure": {"cell": {"a": 7.523, "b": 10.074, "c": 8.27, "beta": 105.79}, "sites": [["Rb", "4e", 0.1839, 0.1846, 0.0494], ["V", "4e", 0.2376, 0.6002, 0.2606], ["P", "4e", 0.1355, 0.5966, 0.8322], ["P", "4e", 0.438, 0.6338, 0.6885], ["O", "4e", 0.0004, 0.5, 0.2751], ["O", "4e", 0.0906, 0.7376, 0.764], ["O", "4e", 0.1484, 0.5889, 0.0164], ["O", "4e", 0.3219, 0.6036, 0.5119], ["O", "4e", 0.3356, 0.5577, 0.811], ["O", "4e", 0.3691, 0.0743, 0.7704], ["O", "4e", 0.4503, 0.7206, 0.237]], "relaxed_in": "r²SCAN+U (U = 1 eV on V)", "starting_structure": "a measured one from the Crystallography Open Database"}, "values": {"anisotropy_constant_MJ_per_m3": 0.073, "anisotropy_energy_meV_per_magnetic_atom": 0.069, "easy_axis": "[0.48 0 1]", "hard_axis": "[1 0 −0.17]", "direction_is_clear_of_the_known_error": null, "spin_magnetisation_T": 0.15, "orbital_moments_μB": {"spins along [0.48 0 1]": {"V": -0.041}, "spins along b": {"V": -0.03}}}, "ground_state": {"method": "r²SCAN+U", "program": "dft", "energy_above_hull_meV_per_atom": 0, "magnetic_order": "ferromagnetic", "kind_of_order_is_decided_in_this_method": false}, "notes_on_the_results": {"notes": ["These values may be far off, even in sign, since it is an insulator whose V has 2 of one spin's d orbitals, and none of the other's, over 80% full.", "Spin–orbit coupling is added to the collinear state by second variation. In r²SCAN the spin moments within atomic spheres are V 1.53 μB. This calculation leaves out the U, so its moments and gap differ from the ground state's. Without spin–orbit coupling, and on a rough k-mesh, the gap is about 0.9 eV.", "The easiest direction comes out as [0.48 0 1]. Spins along b cost 0.069 meV per magnetic atom more, and along [1 0 −0.17], the hardest, 0.138. The barrier between the first two is K = 0.073 MJ/m³. In our tests on insulators semilocal functionals have missed by as much as this K, so which direction is easiest is in some doubt.", "In meV per magnetic atom, the energy along b less that along [0.48 0 1] is made of +0.068 from spin–orbit coupling in second variation and +0.001 from the dipolar fields between the atoms (without a sample's shape). Half the change in each element's spin–orbit energy is Rb +0.000, V +0.064, P +0.001, O +0.003. That splits what two elements cause together equally between them, and would add up to the first part if second order were exact.", "Orbital moments are means over a site's atoms, projected on orthogonalised (Löwdin) atomic orbitals, in second variation, and positive where parallel to the atom's spin.", "The anisotropy field 2|K|/M would be 1.19 T and the hardness 1.96, but no field, magnetic hardness or energy product is given as a value where μ₀M is under 0.2 T.", "The dipolar part is summed over the spin density of the run without spin–orbit coupling. It leaves out each atom's field on itself, taking an atom to be all the points that lie nearest to it. With touching spheres as the atoms, it would be +0.000 meV per magnetic atom, in place of +0.001.", "In its projected form, r²SCAN sees the spin density only along the direction that is being tested, so a tilt of the spins away from that direction has no exchange field. Symmetry lets the spins cant when they lie along some of these directions. The projected form leaves out the energy of that canting, which can exceed the whole anisotropy, and reverse its sign. Second variation in the multicollinear form, which includes canting but can also give an ion a false anisotropy, above all one of spin ½, would make the whole energy along b less that along [0.48 0 1] +0.005 meV per magnetic atom, in place of +0.069, and [1 0 0.19] the easiest direction.", "The finest k-mesh has 192 points, with a smearing of 0.05 eV. The directions are compared by their free energies at that smearing. The PAW data and the cutoff, of 594 eV, are the defaults of the DFT code.", "The remaining notes are on the crystal's structure and ground state.", "The magnetic order is undecided, since the lowest states are too close to rank with confidence.", "The gap depends on the order: in r²SCAN+U and on the same k-points, another state, with opposed spins and no net moment, has a gap that is 0.06 eV wider."]}, "run_times": {"this_property": ["r²SCAN single point, 2 runs (44 atoms, spin-polarised): 35 s (20 k-points) and 43 s (24 k-points) on 8 vCPUs (Intel Xeon).", "NumPy and SciPy, dipolar sum over the spin density: 44 s on 8 vCPUs (Intel Xeon).", "r²SCAN single point with force-theorem magnetic anisotropy, continued from the converged state, 3 runs (44 atoms, 24 k-points, spin-polarised): from 92 s to 5.9 min (192-point k-mesh for the non-self-consistent bands) on 8 vCPUs (Intel Xeon), summing to 12 min.", "Together these used 1.9 vCPU-hours."]}}